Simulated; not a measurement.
{"formula": "U2SiO8·2H2O", "space_group": "Fddd", "property": "electronic permittivity and Born charges", "method": {"name": "HSE06 perturbation theory, with the ions held, on the structure from r²SCAN", "program": "dft", "known_error": "In our tests of HSE06 on 19 crystals without moments, the electronic permittivity was typically 2% from the measured one, and at worst 35% too low, but no tested crystal was molecular or hydrogen-bonded or had Pa or a heavier actinide."}, "notes": ["The indices and the reflectance, at normal incidence, hold well below the gap and above the vibrations, and the polarisability is by Clausius and Mossotti's relation. A single permittivity is a mean over directions, and the single index and the reflectance follow from the mean electronic permittivity. The principal indices are listed lowest first, and the birefringence is their spread.", "Tensors have x along a and y in the plane of a and b, and a Born tensor is that of the atom at its site's listed position, with a row for each direction of the field. An element's sites are numbered in the structure's order.", "The structure's stability wasn't tested in HSE06.", "The values leave out spin–orbit coupling.", "The remaining notes are on the crystal's structure and ground state.", "Where empty 5f levels set the gap, that in r²SCAN can be far narrower than a hybrid functional's, and we haven't tested it against measurement.", "With spin–orbit coupling a gap in r²SCAN is usually too narrow, so it needn't be nearer the real one than the gap without."], "values": {"electronic_permittivity": 2.83, "refractive_index": 1.68, "principal_refractive_indices": [1.652, 1.681, 1.716], "birefringence": 0.063, "reflectance_below_the_gap": 0.065, "electronic_polarisability_Å3_per_formula_unit": 19.6, "electronic_permittivity_tensor": [[2.94, 0, 0], [0, 2.83, 0], [0, 0, 2.73]], "born_charges_e": [{"site": "U", "mean": 5.12, "tensor": [[5.69, -0.46, 0], [-0.82, 5.29, 0], [0, 0, 4.39]]}, {"site": "H", "mean": 0.62, "tensor": [[1.06, 0.1, -0.16], [-0.08, 0.46, -0.06], [-0.29, -0.15, 0.35]]}, {"site": "Si", "mean": 3.58, "tensor": [[2.64, 0, 0], [0, 3.48, 0], [0, 0, 4.6]]}, {"site": "O1", "mean": -1.17, "tensor": [[-1.27, -0.01, 0], [0.19, -0.75, 0], [0, 0, -1.48]]}, {"site": "O2", "mean": -2.16, "tensor": [[-1.59, -1.27, -0.19], [-1.27, -2.54, -0.23], [-0.26, -0.32, -2.34]]}, {"site": "O3", "mean": -1.34, "tensor": [[-2.34, 0.75, -0.04], [0.63, -1.06, -0.04], [-0.26, 0.01, -0.62]]}]}, "structure": {"origin_choice": 2, "cell": {"a": 8.092, "b": 11.398, "c": 18.774}, "sites": [["U", "16g", 0.125, 0.125, 0.2938], ["H", "32h", 0.0365, 0.0935, 0.4505], ["Si", "8a", 0.125, 0.125, 0.125], ["O", "16g", 0.125, 0.125, 0.4212], ["O", "32h", 0.023, 0.0443, 0.0682], ["O", "32h", 0.0629, 0.2915, 0.5447]], "relaxed_in": "r²SCAN", "starting_structure": "a measured one from the Crystallography Open Database"}, "ground_state": {"method": "r²SCAN", "program": "dft", "energy_above_hull_meV_per_atom": 4, "magnetic_order": "none"}, "run_times": {"this_property": ["HSE06 single point (34 atoms, 15 k-points): 2.1 min on 16 vCPUs (Intel Xeon).", "HSE06 DFPT permittivity and Born charges with their ground state (34 atoms, 15 k-points): 14 min on 32 vCPUs (Intel Xeon).", "Together these used 7.9 vCPU-hours."]}}